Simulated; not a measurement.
{"formula": "TiTaMo", "space_group": "P3m1", "property": "electric field gradients and quadrupole couplings", "method": {"name": "r²SCAN", "program": "dft", "known_error": "In our tests on 74 crystals, 83 quadrupole couplings of various elements lay typically 10% from the measured ones, and within 25% four times in five, though small ones can be far off."}, "notes": ["The gradients are for atoms at rest. Vzz is the tensor's principal value of largest size. A coupling is the size of eQVzz/h, for the isotope's tabulated quadrupole moment Q (Stone, IAEA, INDC(NDS)-0833, 2021).", "Spin–orbit coupling is left out, which can move the gradients at and beside Ta. In our tests it moved some heavy elements' by next to nothing, and Bi's in Bi₂Se₃ by over half."], "caution": "Some of these results are doubtful; see the notes after them.", "structure": {"cell": {"a": 4.498, "c": 2.862}, "sites": [["Ti", "1a", 0, 0, 0], ["Ta", "1b", "1/3", "2/3", 0.4142], ["Mo", "1c", "2/3", "1/3", 0.701]], "relaxed_in": "r²SCAN", "starting_structure": "a calculated one from the Alexandria database"}, "values": {"sites": {"Ti": {"Vzz_1e21_V_per_m2": 0.12, "asymmetry": 0.0, "Vzz_axis": "along c (towards a neighbouring Ti)", "isotope": "49Ti", "quadrupole_coupling_size_MHz": 0.721, "highest_NQR_line_MHz": 0.154}, "Ta": {"Vzz_1e21_V_per_m2": -5.7, "asymmetry": 0.0, "isotope": "181Ta", "quadrupole_coupling_size_MHz": 437, "highest_NQR_line_MHz": 93.6}, "Mo": {"Vzz_1e21_V_per_m2": -1.5, "asymmetry": 0.0, "isotope": "95Mo", "quadrupole_coupling_size_MHz": 0.796, "highest_NQR_line_MHz": 0.239}}}, "ground_state": {"method": "r²SCAN", "program": "dft", "energy_above_hull_meV_per_atom": 40, "magnetic_order": "none"}, "notes_on_the_results": {"notes": ["At Ta and Mo, a coarser mesh of k-points may change the gradient by up to a quarter, or by 0.04 × 10²¹ V/m² where it is small.", "The remaining notes are on the crystal's structure and ground state.", "Another structure of this formula, one from OQMD in space group C2/m, lies 34 meV per atom below the crystal."]}, "run_times": {"this_property": ["r²SCAN single point with electric field gradients (3 atoms, 24,375 k-points): 36 s on 16 vCPUs (Intel Xeon).", "r²SCAN single point with electric field gradients (3 atoms, 7,776 k-points): 50 s on 4 vCPUs (Intel Xeon).", "Together these used 13 vCPU-minutes."]}}